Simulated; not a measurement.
{"formula": "FeInCrF6", "space_group": "C2", "property": "infrared spectrum", "method": {"name": "r²SCAN+U (U = 2.5 eV on Fe and 1 eV on Cr), from the harmonic vibrations at Γ and the Born charges, with those charges from Berry phases, and with the electronic permittivity in HSE06", "program": "dft", "known_error": "In our tests of r²SCAN on 200 measured infrared and Raman lines of 41 crystals, half of the frequencies were within 1.6% and nine in ten within 7%, soft ones worst, but no intensity was compared with a measurement; none of those tests was on a magnet."}, "notes": ["In our tests HSE06's electronic permittivity was 5% below the measured one in MnO, and 7 to 25% below PBEsol+U's in four oxides.", "By symmetry, the optical modes are 11A + 13B, seen in both Raman and infrared spectra.", "Only a few kinds of bond are examined in naming a mode's motion, so it may also stretch others.", "The lines are at their harmonic, transverse frequencies, and a negative one is imaginary. Stability away from Γ wasn't calculated. Intensities are areas, averaged over directions and for a mole of the formula as it's written. A relative one has the largest as 100. Brackets give the direction of the field that is absorbed. Only the main shares of the kinetic energy are given.", "The remaining notes are on the crystal's structure and ground state.", "The crystal's structure is within 0.1 Å of space group P312.", "In our tests on five chlorides and bromides, the gap in r²SCAN with a U was up to 1.5 eV too narrow. We have tested no fluoride, whose gap may be several eV too narrow.", "r²SCAN+U can choose the wrong magnetic order, or give one to a crystal that really has none.", "With a U, an order of the d orbitals can distort a crystal far more than it really does."], "caution": "Some of these results are doubtful; see the notes after them.", "values": {"infrared_active_lines": 24, "strongest_line_cm-1": null, "as_calculated_for_the_unstable_structure": {"strongest_line_cm-1": 502, "its_intensity_km_per_mol": 514, "total_intensity_km_per_mol": 2517, "highest_polar_longitudinal_frequency_cm-1": 577, "lines": [{"frequency_cm-1": -28, "symmetry": "B (⊥ b)", "relative_intensity": 3, "raman_active": true, "kinetic_energy": "F 71%, In 21%"}, {"frequency_cm-1": 56, "symmetry": "A (∥ b)", "relative_intensity": 7, "raman_active": true, "kinetic_energy": "In 66%, F 19%"}, {"frequency_cm-1": 56, "symmetry": "B (⊥ b)", "relative_intensity": 24, "raman_active": true, "kinetic_energy": "In 64%, F 25%"}, {"frequency_cm-1": 69, "symmetry": "B (⊥ b)", "relative_intensity": 4, "raman_active": true, "kinetic_energy": "F 46%, In 44%"}, {"frequency_cm-1": 115, "symmetry": "B (⊥ b)", "relative_intensity": 1, "raman_active": true, "kinetic_energy": "F 69%, Fe 27%"}, {"frequency_cm-1": 125, "symmetry": "A (∥ b)", "relative_intensity": 0, "raman_active": true, "kinetic_energy": "F 99%"}, {"frequency_cm-1": 135, "symmetry": "B (⊥ b)", "relative_intensity": 0, "raman_active": true, "kinetic_energy": "F 93%"}, {"frequency_cm-1": 170, "symmetry": "B (⊥ b)", "relative_intensity": 6, "raman_active": true, "kinetic_energy": "F 46%, Fe 32%, Cr 21%"}, {"frequency_cm-1": 192, "symmetry": "A (∥ b)", "relative_intensity": 1, "raman_active": true, "kinetic_energy": "F 98%"}, {"frequency_cm-1": 205, "symmetry": "A (∥ b)", "relative_intensity": 6, "raman_active": true, "kinetic_energy": "F 86%"}, {"frequency_cm-1": 207, "symmetry": "B (⊥ b)", "relative_intensity": 11, "raman_active": true, "kinetic_energy": "F 71%, Fe 29%"}, {"frequency_cm-1": 259, "symmetry": "A (∥ b)", "relative_intensity": 14, "raman_active": true, "kinetic_energy": "F 71%, Fe 25%"}, {"frequency_cm-1": 270, "symmetry": "B (⊥ b)", "relative_intensity": 6, "raman_active": true, "kinetic_energy": "F 51%, Fe 27%, Cr 21%"}, {"frequency_cm-1": 277, "symmetry": "A (∥ b)", "relative_intensity": 1, "raman_active": true, "kinetic_energy": "F 65%, Cr 19%, Fe 16%"}, {"frequency_cm-1": 328, "symmetry": "B (⊥ b)", "relative_intensity": 14, "raman_active": true, "kinetic_energy": "F 80%, Fe 17%"}, {"frequency_cm-1": 359, "symmetry": "B (⊥ b)", "relative_intensity": 52, "raman_active": true, "kinetic_energy": "F 78%, Fe 15%"}, {"frequency_cm-1": 377, "symmetry": "A (∥ b)", "relative_intensity": 55, "raman_active": true, "kinetic_energy": "F 77%, Fe 18%"}, {"frequency_cm-1": 402, "symmetry": "A (∥ b)", "relative_intensity": 0, "raman_active": true, "kinetic_energy": "F 100%"}, {"frequency_cm-1": 402, "symmetry": "B (⊥ b)", "relative_intensity": 10, "raman_active": true, "kinetic_energy": "F 98%", "motion": "stretches Cr–F"}, {"frequency_cm-1": 413, "symmetry": "A (∥ b)", "relative_intensity": 5, "raman_active": true, "kinetic_energy": "F 99%", "motion": "stretches Cr–F"}, {"frequency_cm-1": 495, "symmetry": "B (⊥ b)", "relative_intensity": 83, "raman_active": true, "kinetic_energy": "F 54%, Cr 45%", "motion": "stretches Cr–F"}, {"frequency_cm-1": 499, "symmetry": "A (∥ b)", "relative_intensity": 72, "raman_active": true, "kinetic_energy": "F 60%, Cr 39%", "motion": "stretches Cr–F"}, {"frequency_cm-1": 502, "symmetry": "B (⊥ b)", "relative_intensity": 100, "raman_active": true, "kinetic_energy": "F 50%, Cr 48%", "motion": "stretches Cr–F"}, {"frequency_cm-1": 511, "symmetry": "A (∥ b)", "relative_intensity": 14, "raman_active": true, "kinetic_energy": "F 93%", "motion": "stretches Cr–F"}]}}, "structure": {"cell": {"a": 5.353, "b": 9.336, "c": 5.893, "beta": 90.18}, "sites": [["Fe", "2a", 0, 0, 0], ["In", "2b", 0, 0.6639, 0.5], ["Cr", "2a", 0, 0.3327, 0], ["F", "4c", 0.1257, 0.1765, 0.8201], ["F", "4c", 0.1631, 0.4732, 0.8163], ["F", "4c", 0.1975, 0.8448, 0.8243]], "relaxed_in": "r²SCAN+U (U = 2.5 eV on Fe and 1 eV on Cr)", "starting_structure": "a calculated one from the Alexandria database"}, "ground_state": {"method": "r²SCAN+U", "program": "dft", "energy_above_hull_meV_per_atom": 43, "magnetic_order": "ferromagnetic", "kind_of_order_is_decided_in_this_method": false}, "notes_on_the_results": {"notes": ["The second strongest line, at 495 cm⁻¹, is 83% as strong as the strongest, so a small error could make them change places. No line or strength counts as a value, since the structure is unstable.", "The Born charges, as means over directions and each element's atoms, are 2.27 for Fe, 1.79 for In, 3.13 for Cr and −1.20 for F. A line's dipole needn't follow from the mean Born charges, since their principal values run from 1.73 to 2.61 for Fe, from 1.44 to 2.43 for In and from −1.88 to −0.53 for F.", "An imaginary frequency means that in r²SCAN+U the crystal would distort along that vibration. Moving the atoms along the vibration at 28i cm⁻¹ would lower the space group to P1.", "The remaining notes are on the crystal's structure and ground state.", "The crystal's relaxation began in space group P312 with 9 atoms in the primitive cell, and didn't keep that symmetry.", "The magnetic order is undecided, since the lowest states are too close to rank with confidence.", "The gap depends on the order: in r²SCAN+U and on the same k-points, another state, with opposed spins and no net moment, has a gap that is 0.15 eV wider."]}, "run_times": {"this_property": ["r²SCAN+U finite-difference Γ-point phonons with their ground state (9 atoms, 60 k-points, spin-polarised): 9.7 min on 16 vCPUs (AMD EPYC).", "r²SCAN+U single point with Berry-phase polarisation, 28 runs (9 atoms, 100 k-points, spin-polarised): 28 to 58 s each on 4 vCPUs (AMD EPYC), summing to 22 min.", "HSE06 single point (9 atoms, 3×3×3 k-mesh, spin-polarised): 75 s on 16 vCPUs (AMD EPYC).", "HSE06 DFPT permittivity and Born charges with their ground state (9 atoms, 3×3×3 k-mesh, further k-points of its own for the field's response, spin-polarised): 3.0 min on 16 vCPUs (AMD EPYC).", "Together these used 5.2 vCPU-hours."]}}